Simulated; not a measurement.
{"formula": "Rb2GeOSe2", "space_group": "C2/m", "property": "electric field gradients and quadrupole couplings", "method": {"name": "r²SCAN+rVV10", "program": "dft", "known_error": "In our tests on 74 crystals, 83 quadrupole couplings of various elements lay typically 10% from the measured ones, and within 25% four times in five, though small ones can be far off."}, "notes": ["The gradients are for atoms at rest. Vzz is the tensor's principal value of largest size. A coupling is the size of eQVzz/h, for the isotope's tabulated quadrupole moment Q (Stone, IAEA, INDC(NDS)-0833, 2021). A site's number counts its element's sites in the structure's order.", "The remaining notes are on the crystal's structure and ground state.", "The gap in r²SCAN+rVV10 is typically 20 to 30% too narrow, by our tests."], "caution": "Some of these results are doubtful; see the notes after them.", "values": {"sites": {"Rb1": {"Vzz_1e21_V_per_m2": -3.86, "asymmetry": 0.73, "Vzz_axis": "along b (towards a neighbouring Se)", "isotope": "87Rb", "quadrupole_coupling_size_MHz": 12.5, "highest_NQR_line_MHz": 6.76}, "Rb2": {"Vzz_1e21_V_per_m2": 4.12, "asymmetry": 0.67, "Vzz_axis": "towards a neighbouring Se", "isotope": "87Rb", "quadrupole_coupling_size_MHz": 13.3, "highest_NQR_line_MHz": 7.13}, "Ge": {"Vzz_1e21_V_per_m2": 8.72, "asymmetry": 0.24, "isotope": "73Ge", "quadrupole_coupling_size_MHz": 41.3, "highest_NQR_line_MHz": 6.86}, "O": {"Vzz_1e21_V_per_m2": -9.49, "asymmetry": 0.86, "isotope": "17O", "quadrupole_coupling_size_MHz": 5.87, "highest_NQR_line_MHz": 1.59}, "Se1": {"Vzz_1e21_V_per_m2": 37.5, "asymmetry": 0.12}, "Se2": {"Vzz_1e21_V_per_m2": 37.8, "asymmetry": 0.08}}}, "structure": {"cell": {"a": 14.153, "b": 6.786, "c": 9.858, "beta": 130.78}, "sites": [["Rb", "4i", 0.0677, 0, 0.309], ["Rb", "4i", 0.2962, 0, 0.187], ["Ge", "4i", 0.3923, 0, 0.8322], ["O", "4g", 0, 0.3112, 0], ["Se", "4i", 0.2031, 0, 0.7631], ["Se", "4i", 0.3924, 0, 0.6006]], "relaxed_in": "r²SCAN+rVV10", "starting_structure": "a calculated one, made by putting other elements into a structure from the Materials Project or the Crystallography Open Database and relaxing it with the learned potential PET-OMat"}, "ground_state": {"method": "r²SCAN+rVV10", "program": "dft", "energy_above_hull_meV_per_atom": 34, "magnetic_order": "none"}, "notes_on_the_results": {"notes": ["Where the asymmetry is near 1, Vzz's sign and axis say little."]}, "run_times": {"this_property": ["r²SCAN+rVV10 single point with electric field gradients (12 atoms, 120 k-points): 9 s on 16 vCPUs (AMD EPYC)."]}}